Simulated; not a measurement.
{"formula": "MgHg2Se3", "space_group": "Imm2", "property": "electric field gradients and quadrupole couplings", "method": {"name": "r²SCAN+rVV10", "program": "dft", "known_error": "These runs use's own PAW data, which differ from the ground state's."}, "notes": ["The gradients are for atoms at rest. Vzz is the tensor's principal value of largest size. A coupling is the size of eQVzz/h, for the isotope's tabulated quadrupole moment Q (Stone, IAEA, INDC(NDS)-0833, 2021). A site's number counts its element's sites in the structure's order.", "Spin–orbit coupling is left out, which can move the gradients at and beside Hg. In our tests it moved some heavy elements' by next to nothing, and Bi's in Bi₂Se₃ by over half.", "We haven't compared a gradient at Hg with measurement, so the known error doesn't cover it."], "caution": "Some of these results are doubtful; see the notes after them.", "structure": {"cell": {"a": 4.312, "b": 12.858, "c": 6.047}, "sites": [["Mg", "2a", 0, 0, 0], ["Hg", "4d", 0, 0.3346, 0.0052], ["Se", "2b", 0, 0.5, 0.271], ["Se", "4d", 0, 0.162, 0.2475]], "relaxed_in": "r²SCAN+rVV10", "starting_structure": "a calculated one from the Alexandria database"}, "values": {"sites": {"Mg": {"Vzz_1e21_V_per_m2": -0.27, "asymmetry": 0.57, "isotope": "25Mg", "quadrupole_coupling_size_MHz": 1.29, "highest_NQR_line_MHz": 0.367}, "Hg": {"Vzz_1e21_V_per_m2": -0.81, "asymmetry": 0.54, "Vzz_axis": "at 42° to its shortest bond (to Se)", "isotope": "201Hg", "quadrupole_coupling_size_MHz": 7.55, "highest_NQR_line_MHz": 3.96}, "Se1": {"Vzz_1e21_V_per_m2": -12.0, "asymmetry": 0.87}, "Se2": {"Vzz_1e21_V_per_m2": -12.1, "asymmetry": 0.01}}}, "ground_state": {"method": "r²SCAN+rVV10", "program": "dft", "energy_above_hull_meV_per_atom": 36, "magnetic_order": "none"}, "notes_on_the_results": {"notes": ["Where the asymmetry is near 1, Vzz's sign and axis say little.", "The remaining notes are on the crystal's structure and ground state.", "In r²SCAN+rVV10, a gap as narrow as this crystal's is often half the real one, or less."]}, "run_times": {"this_property": ["r²SCAN+rVV10 single point with electric field gradients (6 atoms, 240 k-points): 27 s on 4 vCPUs (Intel Xeon)."]}}